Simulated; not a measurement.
{"formula": "ZrO2", "space_group": "Pca2_1", "property": "a dopant's or impurity's charge states, levels and formation energy", "of": {"defect": "V on Zr's site"}, "series": ["Guests on Zr's site in ZrO2 (Pca2_1)", "V on Zr's site in different crystals"], "results": {"r²SCAN": {"method": {"name": "r²SCAN supercell at one k-point, searched from several starting structures in PBEsol, corrected for its size, and set against HSE06's band edges, with the energies of the states that are stable or nearly so from a larger supercell of 192 atoms", "program": "VASP 6.6.1 for the supercells and the alignment of the band edges, and our DFT code for the host's permittivities, gap in HSE06 and competing phases, with our own scripts for the search, the relaxations and the size correction", "known_error": "As it's run here, against 45 measured levels of 3d metals on a site (19 in Si or Ge), this method was 0.21 eV off on average, or 17% of the gap (101% at worst), and mostly too high, where guessing mid-gap is 24% off. Any that it didn't find in the gap (8) count as at its edge. That missed our pass mark, since it often mistook the change from one guest to another. As it's run here, 30 levels of 3d metals were 0.19 eV from measured ones on average, or 22% of their mean depth, and mostly too high. Any that it didn't find in the gap (1) count as at its edge. The tests of the method as it's run here weren't blind: the calculation, and our rules for which values count, were refined after results on those cases had been seen, though nothing was fitted to them. With earlier builds and no larger supercell, a blind test passed our mark on 28 levels of Ti to Cu, nearly all in tetrahedral semiconductors, whose depths were 0.18 eV from measured ones on average (21% of the mean depth), though both in gaps of over 3.5 eV were 0.8 eV too high. Formation energies were checked only for 8 interstitial 3d metals in Si, and were 0.43 eV (16%) from measured ones on average, and mostly too low.", "formation_energies": "They are VASP's, all lowered by 0.17 eV, which is our DFT code's difference from it on single points at a charge of 0, each with its own elements. That is because VASP's PAW files here are lighter."}, "values": {"host_band_gap_in_HSE06_eV": 5.5, "stable_charges": [1, 0, -1, -2], "further_charges_may_be_stable": true, "transition_levels": [{"charges": "+1/0", "above_valence_band_eV": 2.24, "below_conduction_band_eV": 3.26}, {"charges": "0/-1", "above_valence_band_eV": 2.79, "below_conduction_band_eV": 2.71}, {"charges": "-1/-2", "above_valence_band_eV": 4.38, "below_conduction_band_eV": 1.12}], "formation_energy_with_fermi_level_at_valence_band_top_eV": {"+1": -1.34, "0": 0.9, "-1": 3.69, "-2": 8.08}, "formation_energy_with_fermi_level_in_mid_gap_eV": 0.9, "growth_for_these_energies": {"favours_the_defect": "most", "chemical_potentials_from_elements_at_0_K_eV": {"V": -3.58, "Zr": -6.83}, "in_equilibrium_with": ["solid VO₂ (structure from our own calculations)"]}, "unpaired_electrons": {"+1": 0, "0": 1, "-1": 2, "-2": 3}}, "bader_charges": {"method": "Bader's partition of r²SCAN's density in our DFT code, on VASP's structures and spins, in units of e. They are usually much smaller than formal charges.", "by_the_cell's_charge": {"+1": {"guest": 2.36, "atom_that_it_replaces": 2.69, "nearest_neighbours": [{"element": "O", "count": 5, "mean_charge": -1.19, "in_the_perfect_crystal": -1.35}]}, "0": {"guest": 2.19, "atom_that_it_replaces": 2.69, "nearest_neighbours": [{"element": "O", "count": 5, "mean_charge": -1.26, "in_the_perfect_crystal": -1.35}]}, "−1": {"guest": 1.96, "atom_that_it_replaces": 2.69, "nearest_neighbours": [{"element": "O", "count": 7, "mean_charge": -1.32, "in_the_perfect_crystal": -1.35}]}, "−2": {"guest": 1.59, "atom_that_it_replaces": 2.69, "nearest_neighbours": [{"element": "O", "count": 6, "mean_charge": -1.34, "in_the_perfect_crystal": -1.35}]}}}, "second_code": {"method": "Our DFT code repeated the stable states in r²SCAN as single points on VASP's structures and spins, with its own PAW files and its own energies of the elements. It then searched each for a lower electronic state, with the spin free and the atoms held. The structures, the band edges, any change in a larger supercell and any hydrogen-like estimate are taken from the first calculation, so those aren't checked.", "levels_above_valence_band": {"(+1/0)": {"VASP_eV": 2.24, "dft_eV": 2.27, "difference_as_percent_of_the_gap": 0.6}, "(0/−1)": {"VASP_eV": 2.79, "dft_eV": 2.87, "difference_as_percent_of_the_gap": 1.4}, "(−1/−2)": {"VASP_eV": 4.38, "dft_eV": 4.39, "difference_as_percent_of_the_gap": 0.1}}, "formation_energy_from_the_elements_in_mid_gap": {"VASP_eV": 4.33, "dft_eV": 4.16, "difference_as_percent": -3.9}, "search_by_charge": {"+1": "It found no state more than 0.05 eV lower.", "0": "It found no state more than 0.05 eV lower.", "−1": "It found no state more than 0.05 eV lower.", "−2": "It found no state more than 0.05 eV lower."}}, "g0w0": {"method": "Our DFT code ran G₀W₀ from r²SCAN, without spin–orbit coupling, on the host's own cell, with a k-mesh of 3×3×3, and on the defect's closed shells, with the supercell's 96 sites and one k-point. A closed shell's quasiparticle gives the level with the atoms held, and our own code corrects that for the cell's size, taking its charge as a point. VASP's energy of the relaxation that follows is added where an electron leaves, and subtracted where one arrives. A level that takes several electrons at once is the mean of its steps. These levels weren't converged in the cell's size or checked against measurements, and a d or f level can depend strongly on the functional from which G₀W₀ starts.", "host's_gap_eV": 5.74, "levels": {"(+1/0)": {"r²SCAN's_level_as_percent_of_HSE06's_gap": 41, "G₀W₀'s_level_above_its_valence_band_eV": 2.08, "as_percent_of_its_gap": 36, "steps": [{"from_charge": 1, "to_charge": 0, "G₀W₀'s_level_with_the_atoms_held_eV": 3.06, "r²SCAN's_relaxation_energy_eV": 0.95, "change_in_a_larger_supercell_eV": -0.02}]}}}}, "HSE06": {"method": {"name": "HSE06 supercell at one k-point, with the atoms relaxed from where r²SCAN left them after a search in PBEsol, and corrected for its size, with r²SCAN's changes of energy in a larger supercell of 192 atoms", "program": "Our DFT code, after the semilocal runs in VASP 6.6.1, with our own scripts for the search, the relaxations and the size correction", "known_error": "As it's run here, against 45 measured levels of 3d metals on a site (19 in Si or Ge), this method was 0.18 eV off on average, or 16% of the gap (101% at worst), where guessing mid-gap is 24% off. Any that it didn't find in the gap (7) count as at its edge. That missed our pass mark, since it often mistook the change from one guest to another. As it's run here, 30 levels of 3d metals were 0.18 eV from measured ones on average, or 21% of their mean depth. Any that it didn't find in the gap (5) count as at its edge. The tests of the method as it's run here weren't blind: the calculation, and our rules for which values count, were refined after results on those cases had been seen, though nothing was fitted to them."}, "values": {"host_band_gap_eV": 5.53, "stable_charges": [1, 0, -1, -2], "transition_levels": [{"charges": "+1/0", "above_valence_band_eV": 1.86, "below_conduction_band_eV": 3.67}, {"charges": "0/-1", "above_valence_band_eV": 2.57, "below_conduction_band_eV": 2.95}, {"charges": "-1/-2", "above_valence_band_eV": 4.38, "below_conduction_band_eV": 1.15}], "capture_of_a_carrier": {"charge_before": 0, "captures": "electron", "zero_phonon_line_eV": 2.95, "relaxation_energy_eV": 1.6, "mean_phonon_energy_meV": 75, "huang_rhys_factor": 21.4, "classical_barrier_to_nonradiative_capture_eV": 0.29, "emission_peak_if_radiative_eV": 1.36, "emission_width_at_300_K_eV": 0.86}}}, "DD-RSH-CAM": {"method": {"name": "DD-RSH-CAM supercell at one k-point, with the atoms relaxed from where r²SCAN left them after a search in PBEsol, and corrected for its size, with r²SCAN's changes of energy in a larger supercell of 192 atoms", "program": "Our DFT code, after the semilocal runs in VASP 6.6.1, with our own scripts for the search, the relaxations and the size correction", "known_error": "As it's run here, against 42 measured levels of 3d metals on a site (19 in Si or Ge), this method was 0.23 eV off on average, or 19% of the gap (89% at worst), where guessing mid-gap is 24% off. Any that it didn't find in the gap (7) count as at its edge. That missed our pass mark, since it often mistook the change from one guest to another. It gave no value for 3 more. As it's run here, 27 levels of 3d metals were 0.44 eV from measured ones on average, or 51% of their mean depth. We count that as a miss. Any that it didn't find in the gap (7) count as at its edge. It gave no value for 3 more, which may be the harder ones. The tests of the method as it's run here weren't blind: the calculation, and our rules for which values count, were refined after results on those cases had been seen, though nothing was fitted to them."}, "values": {"host_band_gap_eV": 6.48, "stable_charges": [1, 0, -1, -2, -3], "transition_levels": [{"charges": "+1/0", "above_valence_band_eV": 1.98, "below_conduction_band_eV": 4.5}, {"charges": "0/-1", "above_valence_band_eV": 2.71, "below_conduction_band_eV": 3.77}, {"charges": "-1/-2", "above_valence_band_eV": 4.93, "below_conduction_band_eV": 1.55}, {"charges": "-2/-3", "above_valence_band_eV": 6.23, "below_conduction_band_eV": 0.24}], "capture_of_a_carrier": {"charge_before": 0, "captures": "electron", "zero_phonon_line_eV": 3.77, "relaxation_energy_eV": 1.76, "mean_phonon_energy_meV": 76, "huang_rhys_factor": 23.2, "classical_barrier_to_nonradiative_capture_eV": 0.58, "emission_peak_if_radiative_eV": 2.02, "emission_width_at_300_K_eV": 0.91}}}}, "formation_energy_from_the_elements_in_mid_gap": {"about": "The guest comes from its element at 0 K, and any atom that it replaces returns to its own, so no compound limits their chemical potentials. The Fermi level is in the middle of HSE06's gap, and each method has its own lowest charge there. The elements have r²SCAN's structures and magnetic orders in each method, but for weak moments and moves worth under 0.05 eV, and any change that r²SCAN found in a larger supercell is added in each. Unless it's noted otherwise, the r²SCAN and rev-vdW-DF2 values are VASP's, shifted by our DFT code's difference from it on single points in r²SCAN. The HSE06 value comes from the same code and supercells as its levels, with no dispersion forces. The rev-vdW-DF2 value comes from single points in VASP on r²SCAN's structures and spins, at each charge within 0.5 eV of the lowest in r²SCAN. HSE06's and rev-vdW-DF2's formation energies haven't been checked against measurements. The charge in mid-gap is 0 in r²SCAN, −1 in HSE06, 0 in rev-vdW-DF2. HSE06's value rests on elemental V and Zr, and a hybrid is poorly suited to a metal with partly filled d bands.", "r²SCAN": {"program": "VASP, shifted towards our DFT code", "charge": 0, "energy_eV": 4.16}, "HSE06": {"program": "our DFT code", "charge": -1, "energy_eV": 3.56, "by_charge_with_fermi_level_at_valence_band_top_eV": {"+1": 1.89, "0": 3.75, "−1": 6.33, "−2": 10.71}}, "rev-vdW-DF2": {"program": "VASP, shifted towards our DFT code", "charge": 0, "energy_eV": 4.24}, "agreement": {"on_the_sign": "they agree", "spread_eV": 0.68, "spread_as_percent_of_the_mean_size": 17}}, "explaining_quantities": {"about": "These are for the first supercell, and the charges that came out stable, except those whose energy is only an estimate. Each functional relaxes from the last one's structure, and stops once it's predicted to gain under 8 meV more (16 in r²SCAN, after its first step), so distances may be a few hundredths of an Å off its own minimum, or still the last one's. One k-point can split bonds that should be equal, by as much as 6% for a soft centre in a narrow gap, and so a splitting of that size doesn't show a real distortion. A guest's move off its site may be false too. Orbitals are Kohn–Sham ones at the supercell's one k-point, which misses the band edges, and count from that functional's own valence-band top with no correction for the cell's charge, so they aren't transition levels. The nearest atoms needn't all be bonded.", "host_band_edges_on_r²SCAN's_structure_with_the_mean_potentials_aligned": {"r²SCAN": {"valence_band_top_eV": 0.0, "conduction_band_bottom_eV": 4.39}, "HSE06": {"valence_band_top_eV": -0.73, "conduction_band_bottom_eV": 4.77}}, "host_static_permittivity_in_r²SCAN_principal_values": [21.9, 27.6, 28.1], "r²SCAN": {"moments_and_shares": "within VASP's atomic spheres", "nearest_atoms_of_the_replaced_atom_Å": {"O": [2.04, 2.13, 2.14, 2.16, 2.16, 2.26, 2.26]}, "by_charge": {"+1": {"no_atom_moved_in_this_functional": true, "nearest_atoms_Å": {"O": [1.72, 1.85, 1.91, 1.93, 2.02, 2.22, 2.82]}, "guest_off_its_site_Å": 0.21, "largest_move_of_a_host_atom_Å": 0.39, "the_cell's_moment_μB": 0, "highest_filled_orbital": {"eV": -0.06, "percent_on_the_guest": 0}, "lowest_empty_orbital": {"eV": 2.03, "percent_on_the_guest": 82}}, "0": {"no_atom_moved_in_this_functional": true, "nearest_atoms_Å": {"O": [1.76, 1.94, 1.96, 2.06, 2.14, 2.18, 2.79]}, "guest_off_its_site_Å": 0.26, "largest_move_of_a_host_atom_Å": 0.3, "the_cell's_moment_μB": 1, "moment_on_the_guest_μB": 1.0, "highest_filled_orbital": {"eV": 1.39, "percent_on_the_guest": 82}, "lowest_empty_orbital": {"eV": 2.55, "percent_on_the_guest": 81}}, "-1": {"no_atom_moved_in_this_functional": true, "nearest_atoms_Å": {"O": [2.03, 2.03, 2.1, 2.1, 2.11, 2.17, 2.42]}, "guest_off_its_site_Å": 0.1, "largest_move_of_a_host_atom_Å": 0.08, "the_cell's_moment_μB": 2, "moment_on_the_guest_μB": 1.84, "highest_filled_orbital": {"eV": 1.91, "percent_on_the_guest": 86}, "lowest_empty_orbital": {"eV": 3.7, "percent_on_the_guest": 82}}, "-2": {"nearest_atoms_Å": {"O": [2.07, 2.1, 2.14, 2.15, 2.19, 2.32, 2.75]}, "guest_off_its_site_Å": 0.28, "largest_move_of_a_host_atom_Å": 0.22, "the_cell's_moment_μB": 3, "moment_on_the_guest_μB": 2.52, "highest_filled_orbital": {"eV": 3.45, "percent_on_the_guest": 86}, "lowest_empty_orbital": {"eV": 4.44, "percent_on_the_guest": 0}}}}, "HSE06": {"moments_and_shares": "Hirshfeld's and Voronoi's, in our DFT code", "nearest_atoms_of_the_replaced_atom_Å": {"O": [2.04, 2.13, 2.13, 2.15, 2.16, 2.26, 2.29]}, "by_charge": {"+1": {"nearest_atoms_Å": {"O": [1.66, 1.82, 1.88, 1.91, 2.01, 2.24, 2.91]}, "guest_off_its_site_Å": 0.23, "largest_move_of_a_host_atom_Å": 0.46, "the_cell's_moment_μB": 0, "highest_filled_orbital": {"eV": -0.06, "percent_on_the_guest": 0}, "lowest_empty_orbital": {"eV": 3.52, "percent_on_the_guest": 72}}, "0": {"nearest_atoms_Å": {"O": [1.71, 1.93, 1.94, 2.05, 2.15, 2.18, 2.86]}, "guest_off_its_site_Å": 0.27, "largest_move_of_a_host_atom_Å": 0.33, "the_cell's_moment_μB": 1, "moment_on_the_guest_μB": 0.97, "highest_filled_orbital": {"eV": 0.64, "percent_on_the_guest": 62}, "lowest_empty_orbital": {"eV": 4.17, "percent_on_the_guest": 71}}, "-1": {"nearest_atoms_Å": {"O": [2.03, 2.04, 2.11, 2.11, 2.12, 2.17, 2.48]}, "guest_off_its_site_Å": 0.11, "largest_move_of_a_host_atom_Å": 0.09, "the_cell's_moment_μB": 2, "moment_on_the_guest_μB": 1.83, "highest_filled_orbital": {"eV": 1.04, "percent_on_the_guest": 71}, "lowest_empty_orbital": {"eV": 5.09, "percent_on_the_guest": 70}}, "-2": {"nearest_atoms_Å": {"O": [2.1, 2.13, 2.16, 2.16, 2.2, 2.33, 2.78]}, "guest_off_its_site_Å": 0.27, "largest_move_of_a_host_atom_Å": 0.24, "the_cell's_moment_μB": 3, "moment_on_the_guest_μB": 2.62, "highest_filled_orbital": {"eV": 3.25, "percent_on_the_guest": 80}, "lowest_empty_orbital": {"eV": 5.59, "percent_on_the_guest": 0}}}}, "DD-RSH-CAM": {"moments_and_shares": "Hirshfeld's and Voronoi's, in our DFT code", "nearest_atoms_of_the_replaced_atom_Å": {"O": [2.04, 2.12, 2.12, 2.13, 2.17, 2.26, 2.32]}, "by_charge": {"+1": {"nearest_atoms_Å": {"O": [1.64, 1.81, 1.85, 1.89, 2.01, 2.26, 2.96]}, "guest_off_its_site_Å": 0.21, "largest_move_of_a_host_atom_Å": 0.47, "the_cell's_moment_μB": 0, "highest_filled_orbital": {"eV": -0.06, "percent_on_the_guest": 0}, "lowest_empty_orbital": {"eV": 4.76, "percent_on_the_guest": 71}}, "0": {"nearest_atoms_Å": {"O": [1.71, 1.93, 1.93, 2.02, 2.14, 2.19, 2.93]}, "guest_off_its_site_Å": 0.27, "largest_move_of_a_host_atom_Å": 0.35, "the_cell's_moment_μB": 1, "moment_on_the_guest_μB": 1.0, "highest_filled_orbital": {"eV": -0.04, "percent_on_the_guest": 13}, "lowest_empty_orbital": {"eV": 5.36, "percent_on_the_guest": 69}}, "-1": {"nearest_atoms_Å": {"O": [2.02, 2.05, 2.1, 2.1, 2.13, 2.17, 2.56]}, "guest_off_its_site_Å": 0.12, "largest_move_of_a_host_atom_Å": 0.13, "the_cell's_moment_μB": 2, "moment_on_the_guest_μB": 1.85, "highest_filled_orbital": {"eV": 0.3, "percent_on_the_guest": 43}, "lowest_empty_orbital": {"eV": 6.45, "percent_on_the_guest": 38}}, "-2": {"nearest_atoms_Å": {"O": [2.1, 2.14, 2.16, 2.17, 2.2, 2.31, 2.8]}, "guest_off_its_site_Å": 0.25, "largest_move_of_a_host_atom_Å": 0.24, "the_cell's_moment_μB": 3, "moment_on_the_guest_μB": 2.67, "highest_filled_orbital": {"eV": 2.91, "percent_on_the_guest": 81}, "lowest_empty_orbital": {"eV": 6.55, "percent_on_the_guest": 0}}, "-3": {"nearest_atoms_Å": {"O": [2.1, 2.14, 2.16, 2.17, 2.21, 2.32, 2.81]}, "guest_off_its_site_Å": 0.23, "largest_move_of_a_host_atom_Å": 0.28, "the_cell's_moment_μB": 2, "moment_on_the_guest_μB": 2.66, "highest_filled_orbital": {"eV": 4.81, "percent_on_the_guest": 0}, "lowest_empty_orbital": {"eV": 6.53, "percent_on_the_guest": 0}}}}}, "structure": {"host": {"relaxed_in": "r²SCAN", "relaxed_by": "our DFT code", "cell": {"a": 5.286, "b": 5.072, "c": 5.097}, "sites": [["Zr", "4a", 0.0306, 0.2335, 0], ["O", "4a", 0.1342, 0.4323, 0.3583], ["O", "4a", 0.2294, 0.9637, 0.7512]], "starting_structure": "a calculated one from the Materials Project"}, "defect_in_r²SCAN": {"supercell_vectors_Å": [[10.572, 0.0, 0.0], [5.286, -10.144, 0.0], [5.286, 0.0, -10.195]], "the_16_nearest_atoms_from_the_guest_by_charge_Å": {"+1": [["O", -0.92, 1.23, -0.77], ["O", 0.43, 0.9, 1.56], ["O", -1.31, -1.01, 0.95], ["O", 0.7, -1.29, -1.26], ["O", 1.65, 0.87, -0.75], ["O", 1.21, -1.44, 1.18], ["O", -1.95, -1.31, -1.56], ["O", -2.21, 1.62, 1.71], ["Zr", 2.25, -0.11, 2.43], ["Zr", 2.15, -0.08, -2.63], ["Zr", -0.41, -2.43, 2.35], ["Zr", 2.5, -2.5, -0.09], ["O", 0.42, 0.92, -3.42], ["Zr", -0.45, 2.65, 2.44], ["Zr", 2.52, 2.62, -0.12], ["Zr", -0.5, -2.45, -2.65]], "0": [["O", -0.99, 1.27, -0.7], ["O", 1.61, 0.81, -0.72], ["O", 0.38, 0.87, 1.71], ["O", 0.76, -1.42, -1.29], ["O", -1.5, -1.09, 1.07], ["O", 1.1, -1.46, 1.18], ["O", -1.95, -1.33, -1.5], ["Zr", 2.16, -0.15, 2.46], ["O", -2.28, 1.58, 1.78], ["Zr", 2.11, -0.17, -2.62], ["Zr", -0.5, -2.46, 2.38], ["Zr", 2.42, -2.52, -0.08], ["O", 0.37, 0.86, -3.38], ["Zr", 2.47, 2.57, -0.07], ["Zr", -0.49, 2.57, 2.48], ["Zr", -0.53, -2.5, -2.61]], "-1": [["O", 0.48, 1.01, 1.69], ["O", -0.95, 1.62, -0.77], ["O", -1.45, -0.96, 1.18], ["O", 0.96, -1.35, -1.3], ["O", 1.66, 1.02, -0.82], ["O", 1.16, -1.38, 1.22], ["O", -1.7, -1.05, -1.37], ["O", -2.18, 1.71, 1.8], ["Zr", 2.22, -0.01, 2.46], ["Zr", 2.2, 0.0, -2.59], ["Zr", -0.4, -2.34, 2.44], ["Zr", 2.53, -2.36, -0.07], ["Zr", -0.39, -2.35, -2.59], ["O", 0.47, 1.01, -3.39], ["Zr", -2.7, -2.35, -0.08], ["O", -0.95, -3.4, -0.79]], "-2": [["O", 0.35, 0.92, 1.82], ["O", 1.61, 0.95, -0.95], ["O", -1.06, 1.61, -0.91], ["O", 1.08, -1.48, 1.12], ["O", -1.59, -1.07, 1.05], ["O", 0.91, -1.52, -1.49], ["O", -1.89, -1.23, -1.58], ["Zr", 2.11, -0.08, 2.35], ["O", -2.3, 1.65, 1.68], ["Zr", -0.51, -2.41, 2.3], ["Zr", 2.09, -0.09, -2.72], ["Zr", 2.42, -2.43, -0.22], ["Zr", -0.51, 2.63, 2.38], ["Zr", 2.44, 2.61, -0.21], ["O", 0.36, 0.93, -3.52], ["Zr", -0.5, -2.42, -2.71]]}}}, "notes": {"on all the methods": ["Charges from +1 to −3 were calculated, in a supercell of 96 atoms whose images lie 10.6 Å apart. There, at one mean-value k-point, away from Γ, VASP relaxed 72 defect structures with PBEsol, and then, with r²SCAN, the best at each charge that the defect held. A relaxation stops, often at its first step in the second functional, once it is predicted to gain under 4 meV more in the first or 8 meV in the second (16 after its first step), and that gain is counted. One that runs out of steps may have up to 50 meV left. The size correction (after Kumagai and Oba) uses a static permittivity of 22 to 28 by axis. Of the structures in PBEsol, 16 began from random distortions, at charges of +1, 0, −1 and −2. Where PBEsol left other forms near the best there, the lowest few were relaxed in r²SCAN too. Last, eight in PBEsol began from the best structure of a nearby charge. That stage found no clearly lower state that is counted.", "Only the nearest neighbours are listed, so longer bonds may be left out.", "Every value leaves out spin–orbit coupling, which in r²SCAN hardly changes the host's gap.", "The host was relaxed with its symmetry kept. On a coarser k-mesh that both codes took, VASP's gap with the supercell's PAW files differs from our DFT code's in HSE06 by +0.004 eV (+0.1%), and in DD-RSH-CAM by +0.013 eV (+0.2%).", "DD-RSH-CAM's share of exact exchange comes from the electronic permittivity in r²SCAN, and wasn't made self-consistent. Fitted to the screening in the random-phase approximation on r²SCAN's bands, its inverse range is 1.49 Å⁻¹.", "The search can still miss a lower structure. In 91 settled defects of a random sample, twelve further random starting structures at each charge that they held lowered the least energy at some Fermi level by over 0.1 eV in 11, in r²SCAN's first supercell. The median of those falls was 0.4 eV (17% of the gap), and the largest 1.9 eV. Counting unstable charges too, 27 of 424 states fell by over 0.1 eV. This record's values include no such further random structures.", "To scale any error here, 0.1 eV is 1.8% of this crystal's gap in HSE06. The tests and other runs of ours that the methods' notes cite mostly used earlier builds of the programs."], "on r²SCAN": ["At a charge of −3, HSE06's search found another spin lower, by up to 1.85 eV. That may not have been run or counted in r²SCAN, so its energy there may be too high, and a level wrong or missing.", "Aligned by the mean electrostatic potential, HSE06's valence-band top lies 0.73 eV below r²SCAN's, and its conduction-band bottom 0.38 eV above r²SCAN's, whose gap is 4.39 eV with the supercell's settings. Unless it is said below, a deep level stays put while those edges move, so its depth changes by that edge's shift.", "With r²SCAN, VASP also relaxed the states that are stable or nearly so in a larger supercell, of 192 atoms whose images lie 14.4 Å apart, and corrected them likewise. That changed their energies by +0.02 eV at +1, 0.00 eV at 0, +0.01 eV at −1 and +0.05 eV at −2. The results include those changes, while the structures and the relaxation that follows a capture are the first cell's. Any other charge takes the change of the nearest one that was repeated. Counting from the valence-band top, the first cell alone gave (+1/0) at 2.26 eV; (0/−1) at 2.78 eV; (−1/−2) at 4.35 eV.", "At a charge of +1, it has 6 O at 1.72 to 2.22 Å, where Zr had 7 O at 2.04 to 2.27 Å (of which 1 O is now 2.82 Å away). At a charge of −1, with two unpaired electrons and 96% of the atoms' spin on one V, it has 7 O at 2.03 to 2.42 Å, where Zr had 7 O at 2.04 to 2.27 Å. At a charge of −2, with three unpaired electrons and 93% of the atoms' spin on one V, it has 6 O at 2.07 to 2.32 Å, where Zr had 7 O at 2.04 to 2.27 Å (of which 1 O is now 2.75 Å away), and lies 0.3 Å off the site.", "Of that relaxation, 0.29 eV is the correction for the cell's size, mostly for the ions' polarisation beyond it. The motion and its forces are only those within the cell. By the forces that set off that motion, the phonons' mean energy is 57 meV, and so the Huang–Rhys factor is 18. That makes the band 0.56 eV wide at half its height in the cold, and 0.63 eV at 300 K. The two states' parabolas cross 0.80 eV up, which is the classical barrier to capture without light. Any error in HSE06's gap passes into these energies. Stiff modes rule the phonons' mean energy, so the Huang–Rhys factor is a lower bound. This isn't the light of a transition within V's own d or f shells, which wasn't calculated. The hole is taken from its band's edge, though by this method it first traps itself in this crystal, by 0.52 eV, which would lower the zero-phonon line by as much. In our tests of an earlier version of this method in GaN, emission peaks were 0.15 to 0.9 eV too low, or 4 to 26% of its gap.", "Where V has a partly filled d or f shell, its levels are less sure, since r²SCAN misplaces such a shell. At a charge of −3 a state with two unpaired electrons lay lowest in PBEsol, but had some of its charge in a band. So the one that was kept, with no unpaired electrons, may be an excited state, and that charge more stable than it seems.", "No formation energy is given at a charge of −3, where the spin that lay lowest in PBEsol had some of its charge in a band, so that the one that was kept may be an excited state.", "O₂ is taken as no richer than at 1000 K and 1 bar, and all else is at 0 K. With the Fermi level less than 1.34 eV above the valence-band top, or less than 1.80 eV below the conduction-band bottom, its energy is below zero, so it would form until it had pushed the Fermi level back.", "HSE06 often makes so wide a gap too narrow, by a few tenths of an eV or, in the widest, by over 2 eV, so levels may lie further from one edge or both than is given, and one just inside the true gap may be missed. The edges' error also passes into the formation energies of charged states, and of those with a shallow or localised carrier.", "The chemical potentials rest on energies at 0 K in r²SCAN, by our DFT code, of the elements, the host and any competing phases, each relaxed within its symmetry and searched for lower magnetic states in small cells. Those phases were picked from lists of known and predicted crystals by earlier calculations and learned potentials' estimates, so one may have been missed. Unmeasured cells that seem to be only the host with a little of the guest weren't counted.", "The formation energy depends only on the difference between the two chemical potentials, and other pairs may give the same."], "on HSE06": ["Our DFT code then relaxed the perfect cell and six of the defect's structures in HSE06, on the same lattice. The perfect cell's atoms moved by up to 0.02 Å, which gained 0.05 eV, and the defect's structures were given the same moves beforehand. The valence-band top and the gap of 5.53 eV are HSE06's by our DFT code for the crystal's own cell, whose atoms were relaxed likewise, but on a k-mesh and with its symmetry kept. That widened the gap by 0.03 eV.", "At each structure's end our DFT code searched for a lower electronic state, with the net spin free. The atoms were held in that search, so it can miss a state that is lower only once they have moved. At a charge of −3 the state that counts is that search's, with two unpaired electrons, and lies 1.85 eV below the state with no net spin from which the search began, which is part of its gain on relaxing.", "With r²SCAN, VASP also relaxed the states that are stable or nearly so in a larger supercell, of 192 atoms whose images lie 14.4 Å apart, and corrected them likewise. That changed their energies by +0.02 eV at +1, 0.00 eV at 0, +0.01 eV at −1 and +0.05 eV at −2. HSE06 wasn't run in that cell, and its energies at those charges are given the same changes. Any other charge takes the change of the nearest one that was repeated.", "As the Fermi level rises through the gap, the defect's charge goes from +1 to 0, then −1, then −2. (+1/0) lies 1.86 eV above the valence-band top and 3.67 eV below the conduction-band bottom. (0/−1) lies 2.57 eV above the valence-band top and 2.95 eV below the conduction-band bottom. (−1/−2) lies 4.38 eV above the valence-band top and 1.15 eV below the conduction-band bottom.", "At a charge of +1, it has 6 O at 1.66 to 2.24 Å, where Zr had 7 O at 2.04 to 2.29 Å (of which 1 O is now 2.91 Å away). At a charge of 0, with one unpaired electron and 87% of the atoms' spin on one V, it has 6 O at 1.71 to 2.18 Å, where Zr had 7 O at 2.04 to 2.29 Å (of which 1 O is now 2.86 Å away), and lies 0.3 Å off the site. At a charge of −1, with two unpaired electrons and 92% of the atoms' spin on one V, it has 7 O at 2.03 to 2.48 Å, where Zr had 7 O at 2.04 to 2.29 Å. At a charge of −2, with three unpaired electrons and 87% of the atoms' spin on one V, it has 6 O at 2.10 to 2.33 Å, where Zr had 7 O at 2.04 to 2.29 Å (of which 1 O is now 2.78 Å away), and lies 0.3 Å off the site.", "The defect's own relaxation in HSE06 gained 0.09 eV at +1, 0.03 eV at 0, 0.02 eV at −1, 0.03 eV at −2 and 1.89 eV at −3.", "At a charge of 0 the defect can capture an electron from the conduction-band bottom, which frees 2.95 eV. The atoms then move, by 3.3 amu^½ Å in mass-weighted distance, and give 1.60 eV to phonons, so the emission peaks at 1.36 eV. Of that relaxation, 0.35 eV is the correction for the cell's size, mostly for the ions' polarisation beyond it. The motion and its forces are only those within the cell. By the forces that set off that motion, the phonons' mean energy is 75 meV, and so the Huang–Rhys factor is 21. That makes the band 0.81 eV wide at half its height in the cold, and 0.86 eV at 300 K. The two states' parabolas cross 0.29 eV up, which is the classical barrier to capture without light. Any error in HSE06's gap passes into these energies. Stiff modes rule the phonons' mean energy, so the Huang–Rhys factor is a lower bound. This isn't the light of a transition within V's own d or f shells, which wasn't calculated. This hybrid's light, as it's calculated here, wasn't checked against measurement.", "Where V has a partly filled d or f shell, its levels are less sure, since its starting structures and spins come from semilocal functionals, and a hybrid too can misplace such a shell.", "HSE06 often makes so wide a gap too narrow, by a few tenths of an eV or, in the widest, by over 2 eV, so levels may lie further from one edge or both than is given, and one just inside the true gap may be missed."], "on DD-RSH-CAM": ["Our DFT code then relaxed the perfect cell and six of the defect's structures in DD-RSH-CAM, on the same lattice. The perfect cell's atoms moved by up to 0.06 Å, which gained 0.20 eV, and the defect's structures were given the same moves beforehand. The valence-band top and the gap of 6.48 eV are DD-RSH-CAM's by our DFT code for the crystal's own cell, whose atoms were relaxed likewise, but on a k-mesh and with its symmetry kept. That widened the gap by 0.08 eV. DD-RSH-CAM's share of exact exchange falls from 100% at short range to 20% at long range, which is the inverse of the crystal's electronic permittivity, and is half way between at 0.3 Å. Where a band edge is made of d levels whose shell isn't full, DD-RSH-CAM's gap can be far too wide: by 1 to 3 eV in the monoxides from MnO to NiO (Liu et al., 2020, J. Phys.: Condens. Matter 32, 015502). In our tests it is 0.7 eV too wide in TiO₂, whose shell is empty, and in LiCoO₂, whose cobalt has no moment, it is 6.5 eV where HSE06 gives 4.2.", "At each structure's end our DFT code searched for a lower electronic state, with the net spin free. The atoms were held in that search, so it can miss a state that is lower only once they have moved. At a charge of −3 the state that counts is that search's, with two unpaired electrons, and lies 2.62 eV below the state with no net spin from which the search began, which is part of its gain on relaxing.", "With r²SCAN, VASP also relaxed the states that are stable or nearly so in a larger supercell, of 192 atoms whose images lie 14.4 Å apart, and corrected them likewise. That changed their energies by +0.02 eV at +1, 0.00 eV at 0, +0.01 eV at −1 and +0.05 eV at −2. DD-RSH-CAM wasn't run in that cell, and its energies at those charges are given the same changes. Any other charge takes the change of the nearest one that was repeated.", "As the Fermi level rises through the gap, the defect's charge goes from +1 to 0, then −1, then −2, then −3. (+1/0) lies 1.98 eV above the valence-band top and 4.50 eV below the conduction-band bottom. (0/−1) lies 2.71 eV above the valence-band top and 3.77 eV below the conduction-band bottom. (−1/−2) lies 4.93 eV above the valence-band top and 1.55 eV below the conduction-band bottom. (−2/−3) lies 6.23 eV above the valence-band top and 0.24 eV below the conduction-band bottom.", "That puts (+1/0) 3.26 eV, (0/−1) 2.71 eV and (−1/−2) 1.11 eV below HSE06's conduction-band bottom.", "At a charge of +1, it has 6 O at 1.64 to 2.26 Å, where Zr had 7 O at 2.03 to 2.33 Å (of which 1 O is now 2.96 Å away). At a charge of 0, with one unpaired electron and 87% of the atoms' spin on one V, it has 6 O at 1.71 to 2.19 Å, where Zr had 7 O at 2.03 to 2.33 Å (of which 1 O is now 2.93 Å away), and lies 0.3 Å off the site. At a charge of −1, with two unpaired electrons and 93% of the atoms' spin on one V, it has 6 O at 2.02 to 2.17 Å, where Zr had 7 O at 2.03 to 2.33 Å (of which 1 O is now 2.56 Å away). At a charge of −2, with three unpaired electrons and 89% of the atoms' spin on one V, it has 6 O at 2.10 to 2.31 Å, where Zr had 7 O at 2.03 to 2.33 Å (of which 1 O is now 2.80 Å away). At a charge of −3, with two unpaired electrons and 72% of the atoms' spin on one V, it has 6 O at 2.10 to 2.32 Å, where Zr had 7 O at 2.03 to 2.33 Å (of which 1 O is now 2.81 Å away).", "The defect's own relaxation in DD-RSH-CAM gained 0.18 eV at +1, 0.06 eV at 0, 0.04 eV at −1, 0.07 eV at −2 and 2.85 eV at −3.", "At a charge of 0 the defect can capture an electron from the conduction-band bottom, which frees 3.77 eV. The atoms then move, by 3.3 amu^½ Å in mass-weighted distance, and give 1.76 eV to phonons, so the emission peaks at 2.02 eV. Of that relaxation, 0.34 eV is the correction for the cell's size, mostly for the ions' polarisation beyond it. The motion and its forces are only those within the cell. By the forces that set off that motion, the phonons' mean energy is 76 meV, and so the Huang–Rhys factor is 23. That makes the band 0.86 eV wide at half its height in the cold, and 0.91 eV at 300 K. The two states' parabolas cross 0.58 eV up, which is the classical barrier to capture without light. Any error in DD-RSH-CAM's gap passes into these energies. Stiff modes rule the phonons' mean energy, so the Huang–Rhys factor is a lower bound. This isn't the light of a transition within V's own d or f shells, which wasn't calculated. This hybrid's light, as it's calculated here, wasn't checked against measurement.", "Where V has a partly filled d or f shell, its levels are less sure, since its starting structures and spins come from semilocal functionals, and a hybrid too can misplace such a shell. That near the conduction-band bottom, and at so high a charge, (−2/−3) may not lie in the gap at all, given the error of the correction for the cell's size.", "In the study in r²SCAN, the last electron at a charge of −3 is bound hardly more deeply, if at all, than one that traps itself in the perfect crystal, which gains perhaps 0.28 eV with its self-interaction avoided. So it may belong or pass to the host, and that charge may not be stable."]}, "run_times": ["HSE06 single point, with a search for lower states, in our DFT code, 2 runs (96 atoms): 512 to 1,178 s each on 8 vCPUs (AMD EPYC, Intel Xeon).", "HSE06 relaxation, with a search for lower states, in our DFT code, 7 runs (96 atoms): 405 to 15,844 s each on 8 vCPUs (AMD EPYC, Intel Xeon).", "HSE06 band edges of the host in our DFT code (12 atoms): 16 s on 16 vCPUs (AMD EPYC).", "HSE06 relaxation of the host's own cell in our DFT code (12 atoms): 37 s on 8 vCPUs (AMD EPYC).", "HSE06 band edges of the host in our DFT code (12 atoms): 73 s on 8 vCPUs (Intel Xeon).", "DD-RSH-CAM single point, with a search for lower states, in our DFT code, 2 runs (96 atoms): 825 to 1,800 s each on 8 vCPUs (AMD EPYC, Intel Xeon).", "DD-RSH-CAM relaxation, with a search for lower states, in our DFT code, 7 runs (96 atoms): 855 to 23,388 s each on 8 vCPUs (AMD EPYC, Intel Xeon).", "DD-RSH-CAM band edges of the host in our DFT code (12 atoms): 26 s on 16 vCPUs (AMD EPYC).", "DD-RSH-CAM relaxation of the host's own cell in our DFT code (12 atoms): 79 s on 8 vCPUs (AMD EPYC).", "DD-RSH-CAM band edges of the host in our DFT code (12 atoms): 36 s on 8 vCPUs (AMD EPYC).", "HSE06 single point of a reference in our DFT code, 2 runs (1 to 2 atoms): 21 to 41 s each on 8 vCPUs (AMD EPYC).", "r²SCAN single point, with a search for lower states, in our DFT code, 5 runs (96 atoms): 106 to 302 s each on 8 vCPUs (AMD EPYC, Intel Xeon).", "r²SCAN single point of a reference in our DFT code, 2 runs (1 to 2 atoms): 3 to 8 s each on 8 vCPUs (AMD EPYC).", "G₀W₀ of the host in our DFT code (12 atoms): 18 s on 16 vCPUs (AMD EPYC).", "G₀W₀ of a doped supercell in our DFT code (96 atoms): 81 s on 16 vCPUs (Intel Xeon)."]}